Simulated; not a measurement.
{"property": "core-level binding energies and their shifts (XPS)", "surface": "α-cristobalite SiO₂(101) with 4.9 single silanols per nm²", "species": "Zr(NEt2)4 (tetrakis(diethylamido)zirconium), after a reaction on the surface. It has become C16H42N4Zr (with H2 from the slab, bonded to the surface's O). Within the slab 2 O–H bonds opened.", "structure_from": "r²SCAN+rVV10 in our DFT code relaxed it, after a search with a learned potential. That search was for the whole adsorbate and met this product on the way, so other products may lie lower, and the barrier to it wasn't calculated. In that functional it lies at -2.56 eV from the clean slab and the free adsorbate.", "series": ["Core levels of the products of the adsorption of compounds of Zr on α-cristobalite SiO₂(101) with 4.9 single silanols per nm², changing the ligands", "Core levels of the products of the adsorption of Zr(NEt2)4 on the metals, nitrides and oxides that meet in selective deposition, changing the surface"], "slab": "The slab was cut from the bulk crystal, with two sheets of tetrahedra. Its lowest layers are held at the bulk's places, and their cut bonds are capped with H. Its top was annealed with the learned potential PET-MAD-S 1.6, and r²SCAN+rVV10 then chose among several forms. Here its cell has 64 O, 32 Si, 56 H, Zr, 16 C and 4 N in all, on 1.63 nm², which makes 0.61 of the added species per nm².", "definition": "A binding energy is the energy that takes one electron out of that atom's core shell, with the other electrons relaxed and the nuclei held, as in the main line of an X-ray photoelectron spectrum (XPS). It counts from the clean face's vacuum level, with the substrate's own lines held where they are on the clean face, as spectra are aligned in practice. A measured spectrum counts from the sample's Fermi level, and so lies several eV lower, so it's the distances between the lines here, the substrate's included, that compare with one. A shift is this line less the other, so that a positive one is a higher binding energy. Its initial-state part is the change in the depth of the shell's Kohn–Sham level without a hole, and its final-state part is the rest, which is negative where the hole is better screened. Satellites, multiplets and vibrations are left out.", "method": "Plane-wave PAW DFT in VASP 6.6.1, in r²SCAN, HSE06 and PBEsol, all on that one structure, with a cutoff of 450 eV, real-space projectors, Gaussian smearing of 0.05 eV, the Γ point, and the Coulomb kernel cut off across the vacuum. The PAW files are O, Si_GW, H, Zr_sv, C and N_GW. Each energy is the difference of two self-consistent total energies, with and without the hole (ΔSCF). The hole is spherical and has no spin, and the rest of the core is frozen. The runs have no spin. The electron leaves the slab. Our own classical correction turns the thin slab, with a hole in every cell, into a thick solid with one hole. It treats the hole as a charge in a layered dielectric (after Komsa and Pasquarello, Phys. Rev. Lett. 110, 095505, 2013), whose permittivity is the slab's own answer to a field in r²SCAN. With a hole the bands' fillings are held, with few or no empty bands, so VASP's warnings of too few bands and of their order are expected. The energy is minimised until a step gains under 3 meV, or for at most 16 steps (twice, if those still gain over 30), in PBEsol from the ground state's orbitals, and then in each other functional from the last one's. That aims at the state which grows out of the ground state, though where the hole pulls an empty level down, electrons can drift into it. Charges are Bader's, from critic2, and count the hole's own. They're only a rough guide to a shift, since a hole makes its atom's basin swell, and the border between two atoms of one element moves easily. So a species' gain of Bader electrons overstates what the hole draws from the slab, most of all where its atom is bonded to the surface. A bond here is a distance within about 0.4 Å of the sum of two covalent radii.", "scale": "The calculation gives only differences, so each functional is made to match one measured line of each element, which no shift depends on: Zr 3d5/2 at 178.8 eV from the Fermi level in zirconium (as given by the X-Ray Data Booklet), with HSE06 made to match r²SCAN on ZrCl4 gas instead; N 1s at 405.52 eV in NH3 gas (as given by Jana and Herbert, 2023); C 1s at 290.84 eV in CH4 gas (as given by Wang and Chong, 2025); O 1s at 539.9 eV in H2O gas (as given by Ozaki et al., 2016); Si 2p3/2 at 107.1 eV in SiH4 gas (our estimate from the 107.3 eV that Ozaki et al., 2016 give for Si 2p, which we take for the doublet's centre). ", "known_errors": "Our lab check was on OH, water and small molecules on oxides, half of them on TiO₂. r²SCAN missed 14 measured shifts between two lines of one element in one sample by 0.30 eV on average, or 11% of their mean size (HSE06 by 0.31 eV and PBEsol by 0.29 eV), and by 1.1 at most, and had the right sign in 14 of the 14 of 0.2 eV or more. It missed 4 distances between lines of unlike elements by 0.34 eV on average, or 0.16% (HSE06 by 0.26 eV and PBEsol by 0.53 eV), and by 0.5 at most. That met our own marks. It had no case like this one, with such a species on this sort of substrate, so these values' errors may be larger. A transition metal's own line in a compound is less sure: r²SCAN missed 6 measured shifts of Ti, Cr, Fe and Co between gases by 0.45 eV on average, or 18% (HSE06 by 0.30 eV). The scale of Zr is set in a metallic crystal, and carries over to other materials less well. On such scales r²SCAN's binding energies of gases were off from measurements by -0.1 to +0.1 eV for Sn, -1.2 to -0.3 eV for Ti, -1.1 to -0.3 eV for Cr, +0.3 to +0.4 eV for Fe and +0.2 to +0.9 eV for Co (at most 0.3%), and no other element was tested. A distance between such a line and another element's has that error too, and shifts between like compounds should be surer. On the molecules by which we chose the PAW files, r²SCAN's shifts differed on average from those of all-electron PySCF, whose whole core relaxes, by 0.05 eV for Zr (2%; 4 molecules; 0.05 eV in the final-state part alone), 0.04 eV for N (1%; 8 molecules; 0.02 eV in the final-state part alone), 0.05 eV for C (1%; 10 molecules; 0.03 eV in the final-state part alone), 0.03 eV for O (2%; 8 molecules; 0.05 eV in the final-state part alone) and 0.18 eV for Si (7%; 6 molecules; 0.11 eV in the final-state part alone). In tests on a few insulators and semiconductors, a line moved by 0.03 eV on average and 0.16 at most with the holes twice as far apart, at the same coverage (21 holes, in PBEsol); by 0.03 eV on average and 0.10 at most with a thicker slab (9 holes, in PBEsol); by 0.01 eV on average and 0.08 at most with a finer k-mesh (15 holes, in PBEsol); by 0.03 eV on average and 0.13 at most with a cutoff of 600 eV and exact projectors (9 holes, in r²SCAN). Between our thin slabs of one compound, the distance of the substrate's own lines from each other varies by up to about 0.4 eV (0.7 in SrTiO₃). No shift of a surface species from a free molecule was checked against measurements, and such a one also has the error of the face's vacuum level. The lines are for this coverage, and include the field of the species in the other cells. In three PBEsol tests outside metals, a quarter of the coverage moved a line by 0.14 to 0.37 eV, or 14 to 27% of the species' change to the vacuum level. A line also depends on its structure: bonds 0.02 Å shorter moved one molecule's Hf 4f by 0.22 eV.", "substrate": {"about": "Its own lines are of a hole on one atom near the clean slab's middle, which is only 4 Å under its outermost atoms, moved by their initial-state shifts to the mean of that element's atoms there.", "binding_energy_eV": {"Si 2p3/2": {"r²SCAN": 108.64, "HSE06": 108.69, "PBEsol": 108.4}, "O 1s": {"r²SCAN": 537.97, "HSE06": 537.95, "PBEsol": 537.94}}, "electronic_permittivity_in_the_slab's_middle_in_r²SCAN": 2.2, "change_of_the_vacuum_level_from_the_clean_face's_in_r²SCAN_eV": -1.44}, "lines": [{"line": "Zr 3d5/2", "atom": "Zr1", "which_is": "Zr in C16H42N4Zr, bonded to 4 N, and to O of the surface", "atoms_like_it_with_itself": 1, "bond_lengths_ang": {"N": [2.02, 2.1, 2.32, 2.41], "surface O": [2.04]}, "height_over_the_clean_face's_outermost_heavy_atom_ang": 2.1, "binding_energy_eV": {"r²SCAN": 186.95, "HSE06": 187.0, "PBEsol": 186.56}, "shifts": [{"from": "free Zr(NEt2)4's Zr bonded to 4 N", "eV": {"r²SCAN": 1.85, "HSE06": 1.91, "PBEsol": 1.75}, "initial-state_part_in_r²SCAN_eV": 2.36, "final-state_part_in_r²SCAN_eV": -0.51}], "in_r²SCAN": {"bader_charge_without_and_with_the_hole_e": [2.42, 2.34], "species'_gain_of_bader_electrons_with_the_hole": 0.19, "correction_for_the_hole's_images_already_included_eV": 2.31}}, {"line": "N 1s", "atom": "N2", "which_is": "N in C16H42N4Zr, bonded to H, 2 C and Zr", "atoms_like_it_with_itself": 1, "bond_lengths_ang": {"H": [1.07], "C": [1.49, 1.49], "Zr": [2.32]}, "hydrogen_bonds": ["donated to O, 1.60 Å from the H"], "height_over_the_clean_face's_outermost_heavy_atom_ang": 1.9, "binding_energy_eV": {"r²SCAN": 405.08, "HSE06": 405.2, "PBEsol": 405.12}, "shifts": [{"from": "free Zr(NEt2)4's N bonded to 2 C and Zr", "eV": {"r²SCAN": 2.61, "HSE06": 2.67, "PBEsol": 2.48}, "initial-state_part_in_r²SCAN_eV": 2.81, "final-state_part_in_r²SCAN_eV": -0.2}], "in_r²SCAN": {"bader_charge_without_and_with_the_hole_e": [-1.26, -1.23], "species'_gain_of_bader_electrons_with_the_hole": 0.11, "correction_for_the_hole's_images_already_included_eV": 2.28}}, {"line": "N 1s", "atom": "N3", "which_is": "N in C16H42N4Zr, bonded to H, 2 C and Zr", "atoms_like_it_with_itself": 1, "bond_lengths_ang": {"H": [1.02], "C": [1.49, 1.5], "Zr": [2.41]}, "height_over_the_clean_face's_outermost_heavy_atom_ang": 2.0, "binding_energy_eV": {"r²SCAN": 405.63, "HSE06": 405.75, "PBEsol": 405.65}, "shifts": [{"from": "free Zr(NEt2)4's N bonded to 2 C and Zr", "eV": {"r²SCAN": 3.16, "HSE06": 3.22, "PBEsol": 3.01}, "initial-state_part_in_r²SCAN_eV": 3.2, "final-state_part_in_r²SCAN_eV": -0.04}], "in_r²SCAN": {"bader_charge_without_and_with_the_hole_e": [-1.19, -1.21], "species'_gain_of_bader_electrons_with_the_hole": 0.07, "correction_for_the_hole's_images_already_included_eV": 2.29}}, {"line": "C 1s", "atom": "C4", "which_is": "C in C16H42N4Zr, bonded to 2 H, N and C", "atoms_like_it_with_itself": 8, "bond_lengths_ang": {"H": [1.09, 1.1], "N": [1.49], "C": [1.52]}, "height_over_the_clean_face's_outermost_heavy_atom_ang": 1.8, "binding_energy_eV": {"r²SCAN": 291.72, "HSE06": 291.8, "PBEsol": 291.65}, "shifts": [{"from": "free Zr(NEt2)4's C bonded to 2 H, N and C (the mean of 8 such atoms, at 290.76 eV in r²SCAN, which lie from 290.57 to 291.02)", "eV": {"r²SCAN": 0.96, "HSE06": 1.0, "PBEsol": 0.87}, "initial-state_part_in_r²SCAN_eV": 1.56, "final-state_part_in_r²SCAN_eV": -0.6}], "in_r²SCAN": {"bader_charge_without_and_with_the_hole_e": [0.27, -0.78], "species'_gain_of_bader_electrons_with_the_hole": 0.07, "range_of_the_like_atoms'_initial-state_shifts_from_this_one_eV": [-0.38, 0.21], "correction_for_the_hole's_images_already_included_eV": 2.28}}, {"line": "N 1s", "atom": "N5", "which_is": "N in C16H42N4Zr, bonded to 2 C and Zr", "atoms_like_it_with_itself": 2, "bond_lengths_ang": {"C": [1.45, 1.46], "Zr": [2.02]}, "height_over_the_clean_face's_outermost_heavy_atom_ang": 2.1, "binding_energy_eV": {"r²SCAN": 403.37, "HSE06": 403.43, "PBEsol": 403.5}, "shifts": [{"from": "free Zr(NEt2)4's N bonded to 2 C and Zr", "eV": {"r²SCAN": 0.9, "HSE06": 0.89, "PBEsol": 0.86}, "initial-state_part_in_r²SCAN_eV": 1.52, "final-state_part_in_r²SCAN_eV": -0.62}], "in_r²SCAN": {"bader_charge_without_and_with_the_hole_e": [-1.29, -1.2], "species'_gain_of_bader_electrons_with_the_hole": 0.1, "correction_for_the_hole's_images_already_included_eV": 2.3}}, {"line": "C 1s", "atom": "C6", "which_is": "C in C16H42N4Zr, bonded to 3 H and C", "atoms_like_it_with_itself": 8, "bond_lengths_ang": {"H": [1.09, 1.09, 1.09], "C": [1.52]}, "height_over_the_clean_face's_outermost_heavy_atom_ang": 3.3, "binding_energy_eV": {"r²SCAN": 290.71, "HSE06": 290.73, "PBEsol": 290.66}, "shifts": [{"from": "free Zr(NEt2)4's C bonded to 3 H and C", "eV": {"r²SCAN": 0.71, "HSE06": 0.72, "PBEsol": 0.64}, "initial-state_part_in_r²SCAN_eV": 1.18, "final-state_part_in_r²SCAN_eV": -0.47}], "in_r²SCAN": {"bader_charge_without_and_with_the_hole_e": [0.0, -1.12], "species'_gain_of_bader_electrons_with_the_hole": 0.07, "range_of_the_like_atoms'_initial-state_shifts_from_this_one_eV": [-0.13, 0.37], "correction_for_the_hole's_images_already_included_eV": 2.35}}, {"line": "O 1s", "atom": "O7", "which_is": "surface O bonded to Si, and to Zr of the species", "atoms_like_it_with_itself": 1, "bond_lengths_ang": {"Si": [1.6], "species Zr": [2.04]}, "height_over_the_clean_face's_outermost_heavy_atom_ang": 0.1, "binding_energy_eV": {"r²SCAN": 536.23, "HSE06": 536.23, "PBEsol": 536.28}, "shifts": [{"from": "the substrate's own line", "eV": {"r²SCAN": -1.74, "HSE06": -1.72, "PBEsol": -1.66}, "initial-state_part_in_r²SCAN_eV": -0.87, "final-state_part_in_r²SCAN_eV": -0.87}], "in_r²SCAN": {"bader_charge_without_and_with_the_hole_e": [-1.49, -0.86], "correction_for_the_hole's_images_already_included_eV": 2.21}}, {"line": "O 1s", "atom": "O8", "which_is": "surface O bonded to Si", "atoms_like_it_with_itself": 1, "bond_lengths_ang": {"Si": [1.58]}, "hydrogen_bonds": ["accepted from O, 1.67 Å from the H", "accepted from N, 1.60 Å from the H"], "height_over_the_clean_face's_outermost_heavy_atom_ang": -0.5, "binding_energy_eV": {"r²SCAN": 535.24, "HSE06": 535.17, "PBEsol": 535.37}, "shifts": [{"from": "the substrate's own line", "eV": {"r²SCAN": -2.73, "HSE06": -2.78, "PBEsol": -2.57}, "initial-state_part_in_r²SCAN_eV": -2.0, "final-state_part_in_r²SCAN_eV": -0.73}], "in_r²SCAN": {"bader_charge_without_and_with_the_hole_e": [-1.53, -0.86], "correction_for_the_hole's_images_already_included_eV": 2.16}}], "agreement_of_the_functionals": {"shifts_whose_sign_they_agree_on": 8, "shifts_whose_sign_they_disagree_on": 0, "their_mean_span": "0.14 eV, or 7% of the shifts' mean size"}, "clean_face's_top_atoms'_binding_energies_in_r²SCAN_eV": ["O bonded to H and Si, 0.3 Å deep: 538.52", "O bonded to 2 Si, 1.3 Å deep: 538.13", "O bonded to 2 Si, 1.9 Å deep: 538.04", "O bonded to 2 Si, 2.9 Å deep: 537.98"], "structure": {"about": "In Å, with z along the outward normal. The atoms with lines are numbered, and the rest of the species and the slab's nearest atoms follow.", "cell_ang": [[12.857, 0.0, 0.0], [-2.052, 12.692, 0.0], [0.0, 0.0, 26.0]], "atoms": ["Zr1 0.00 0.00 0.00", "N2 -2.19 -0.73 -0.26", "N3 1.70 -1.69 -0.13", "C4 -2.09 -2.21 -0.28", "N5 0.42 1.97 -0.03", "C6 2.55 2.42 1.19", "O7 0.23 -0.38 -1.99", "O8 -3.30 -0.34 -2.62", "H -2.46 -0.50 -1.27", "H 1.61 -1.92 -1.12", "C -4.69 -0.75 0.12", "C -3.33 -0.21 0.53", "C -2.11 -2.85 1.10", "H -4.88 -0.56 -0.93", "H -4.78 -1.83 0.29", "H -5.46 -0.26 0.72", "H -3.32 0.88 0.41", "H -3.15 -0.42 1.59", "H -2.91 -2.61 -0.90", "H -1.18 -2.47 -0.83", "H -1.37 -2.38 1.76", "H -3.09 -2.77 1.57", "H -1.86 -3.91 1.01", "C 3.41 -0.17 -1.07", "C 3.08 -1.15 0.04", "C 1.37 -2.94 0.63", "C 2.51 -3.89 0.93", "H 4.41 0.24 -0.92", "H 2.70 0.66 -1.11", "H 3.38 -0.65 -2.04", "H 3.80 -1.97 0.02", "H 3.15 -0.67 1.02", "H 0.61 -3.45 0.04", "H 0.89 -2.64 1.57", "H 3.23 -3.47 1.63", "H 3.04 -4.18 0.02", "H 2.10 -4.79 1.38", "C -1.51 3.57 -0.11", "C -0.67 2.52 -0.83", "C 1.38 2.98 0.40", "H -1.77 3.23 0.90", "H -0.96 4.51 -0.02", "H -2.42 3.77 -0.66", "H -0.29 2.92 -1.79", "H -1.35 1.70 -1.14", "H 0.87 3.73 1.01", "H 1.75 3.51 -0.49", "H 3.20 1.81 0.57", "H 3.14 3.24 1.60", "H 2.20 1.81 2.03", "C -0.40 1.72 3.43", "C -0.76 0.50 2.58", "N 0.34 -0.28 2.05", "C 1.25 -0.75 3.08", "C 0.60 -1.64 4.14", "H 0.10 1.42 4.35", "H -1.31 2.26 3.71", "H 0.25 2.40 2.88", "H -1.48 -0.13 3.13", "H -1.36 0.89 1.73", "H 1.73 0.10 3.59", "H 2.06 -1.30 2.61", "H 1.36 -2.00 4.85", "H 0.12 -2.51 3.69", "H -0.16 -1.11 4.72", "Si -3.41 -1.27 -3.89", "Si 0.40 0.23 -3.46", "H -3.53 1.31 -2.42", "O 3.86 -3.78 -2.16", "H 1.63 -4.06 -2.15", "O 2.85 -2.13 -3.87", "O 0.68 -4.04 -2.33", "H 4.18 -4.69 -2.12", "O -3.65 2.30 -2.27", "O -2.79 -0.45 -5.18", "O 1.65 1.28 -3.44", "O -0.92 1.05 -3.90", "O 0.66 -0.92 -4.58", "O -4.91 -1.80 -4.27", "O -2.60 -2.71 -3.83", "O -0.02 -8.47 -3.45", "O 5.45 -2.00 -3.44", "O 2.50 -8.15 -4.08", "Si 4.18 -2.99 -3.57", "O 4.30 -7.05 -2.44", "O 4.19 1.40 -4.04", "H 5.22 -7.07 -2.15", "Si -2.05 0.98 -5.06", "O 6.05 2.39 -2.41"]}, "run_times": ["the ground state of a slab in VASP, in PBEsol and then r²SCAN and then HSE06, with its answer to a field (173 atoms): 1,742 s on 16 vCPUs (AMD EPYC).", "a core hole of a slab in VASP, in PBEsol and then r²SCAN and then HSE06, 8 runs (173 atoms): 1,062 to 2,052 s each on 16 vCPUs (AMD EPYC, Intel Xeon)."]}